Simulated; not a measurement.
{"step": "CH3C(CH2)N* → CH2C(CH2)N* + H*", "face": "NiSi(010)", "about": "Part of a network of reactions for the thermal atomic layer deposition of NiSi on itself. The slab was cut from the crystal at rev-vdW-DF2's lattice (a = 5.156, b = 3.364, c = 5.600 Å), and is 6.7 Å thick, with its lowest 40% of atoms held and Ni and Si outermost. In rev-vdW-DF2 its surface energy is 16% above that of the lowest face that was tried, (111), at chemical potentials midway between those of the film's equilibria with its two neighbouring solids. In rev-vdW-DF2's tests of this slab with Cl, CO and an adatom, a finer k-mesh than the energies' moved an energy of adsorption by up to 0.01 eV (0.9%), a wider cell (where the site was the same) by 0.05 eV (3.9%), and more held layers by 0.03 eV (2.3%), where the percentages are of those energies' mean size. Large adsorbates in the wide cell also shift the top atoms sideways, by up to 0.5 Å, which those tests don't cover. ", "method": "Plane-wave PAW DFT in our DFT code. rev-vdW-DF2 made the structures and vibrations, from starts that learned potentials proposed, and r²SCAN+rVV10, optB88-vdW and RPBE are single points on those structures. optB88-vdW is close kin to rev-vdW-DF2, so their agreement shows little, and RPBE has no dispersion, so it binds large fragments too weakly. A star marks what is adsorbed. Each fragment is alone in its cell on a clean face, where a film that grows is crowded and rough. Energies are electronic, with no zero-point energy unless they say so. The slab is Ni40Si40, with its lowest 32 atoms held, in a cell of 1.16 nm² by 25 Å, with a dipole correction. Its k-mesh is 2×2 shifted for structures and 3×3 shifted for energies, which are extrapolated from a Gaussian smearing of 0.2 eV. Each energy had a search for lower electronic states. rev-vdW-DF2's also tested for a magnet, and the other methods have spin only where it found one. Wavenumbers are with the slab held still, so by the reduced mass the stretch of a bond to one of its atoms is too low, by up to about half where that atom is much the lighter. Reactants and products are each at their lowest found, and apart, from runs that aren't among those timed here. Atoms count as bonded within 1.22 times the sum of their covalent radii plus 0.1 Å, and hollows of different stacking aren't told apart.", "search": "The learned potential PET-MAD began 18 scans and 40 guesses with the bonds half made, and refined the lowest, which it also tried at 24 other places. Another learned potential climbed from 32 copies of the lowest tops. DFT tried 2 of the lowest paths, and a lower one may exist. Moves between sites and conformers are taken to be faster than the step. One calculator jumped between all these structures, which is the likely cause of any warning on its trajectory's energy.", "known_errors": ["Against 15 barriers of small molecules on Ru, Rh, Ir and NiAl, derived from measurements (three are those of functionals that match molecular beams, one of them RPBE), the mean absolute error was 0.41 eV (46% of the mean size) in rev-vdW-DF2, 0.50 (55%) in r²SCAN+rVV10, 0.35 (39%) in optB88-vdW and 0.16 (18%) in RPBE. On average rev-vdW-DF2 put the 7 from the gas 0.56 eV (77%) too low, the 5 splittings on the surface 0.29 eV (31%) too low and the 3 recombinations 0.28 eV (22%) too high. In rev-vdW-DF2, 29 differences between them of over 0.2 eV (0.87 on average) were 58% off, and 86% had the right sign. So rev-vdW-DF2 missed our pass mark (0.2 eV and 25%, with differences under 50% off and 85% right in sign). RPBE met it. Trends between faces are barely tested. No measured case had a halogen, a precursor or a large ligand, or was on Mo or a silicide.", "A random 162 steps were searched again on PET-MAD alone, about three times as hard and from another seed. In rev-vdW-DF2 its top was over 0.1 eV lower (about 14% of a typical barrier) in 24, and that much higher in 11. Only 10 of the lower ones were converged saddles that lead to the products, and those were at most 0.5 eV lower.", "As a test of the program alone, VASP made r²SCAN+rVV10 single points on the same structures for 1099 steps of smaller fragments without spin. Its barriers differed from our DFT code's by a mean 0.004 eV (0.6% of their mean size), and by at most 0.03."], "outcome": "The top is a saddle that was converged on DFT's forces, with a negative curvature along its mode. DFT relaxations from its two sides gave the structures before and after it. Those could stop at 0.05 eV/Å, so either may be a shelf and no true minimum.", "top_above_the_reactants_eV": {"rev-vdW-DF2": 0.67, "r²SCAN+rVV10": 0.65, "optB88-vdW": 0.77, "RPBE": 0.8, "range": "0.15 eV, 21% of their mean size (0.12 eV without RPBE)"}, "reaction_energy_eV": {"rev-vdW-DF2": -0.12, "r²SCAN+rVV10": -0.26, "optB88-vdW": -0.09, "RPBE": 0.02, "range": "0.28 eV, 229% of their mean size (0.17 eV without RPBE)", "signs": "too near zero to tell"}, "rates": {"about": "By transition-state theory, at kT/h over the highest in free energy of the top and the two sides, with no tunnelling, diffusion or count of equivalent paths. Where two fragments meet, a constant is per site, and is to be multiplied by both coverages. The adsorbate's atoms vibrate harmonically on a rigid slab, with imaginary modes and those under 50 cm⁻¹ raised to that, which understates the entropy of what is loosely bound.", "°C": [200, 300, 400], "forward": {"rev-vdW-DF2_zero_point_change_to_the_top_eV": -0.14, "rev-vdW-DF2_prefactor_over_the_top_at_300_°C_per_s": "1.3e+12", "log10_rate_constant_per_s": {"rev-vdW-DF2": [6.5, 7.5, 8.2], "r²SCAN+rVV10": [6.7, 7.7, 8.4], "optB88-vdW": [5.4, 6.6, 7.5], "RPBE": [5.1, 6.4, 7.2], "range": [1.6, 1.3, 1.2], "range_without_RPBE": [1.3, 1.1, 0.9]}}, "backward": {"rev-vdW-DF2_zero_point_change_to_the_top_eV": -0.04, "rev-vdW-DF2_prefactor_over_the_top_at_300_°C_per_s": "5.8e+12", "log10_rate_constant_per_s": {"rev-vdW-DF2": [4.8, 6.2, 7.2], "r²SCAN+rVV10": [3.6, 5.2, 6.4], "optB88-vdW": [4.1, 5.6, 6.7], "RPBE": [5.0, 6.4, 7.3], "range": [1.4, 1.2, 0.9], "range_without_RPBE": [1.2, 1.0, 0.8]}}}, "in_rev-vdW-DF2": {"apart": {"CH3C(CH2)N*": "C to 1 Si; N to 2 Si", "CH2C(CH2)N*": "C to 1 Si; C to 1 Ni; N to 2 Si", "H*": "H to 1 Si"}, "along_the_path": {"before": {"eV_against_the_top_on_the_structures_mesh": -0.71, "parting_C5–H6_Å": 1.1, "bonded": "C to 1 Si; N to 2 Si"}, "top": {"eV_against_the_top_on_the_structures_mesh": 0.0, "parting_C5–H6_Å": 1.57, "bonded": "C to 1 Si; C to 1 Ni; H to 2 Ni; N to 2 Si"}, "after": {"eV_against_the_top_on_the_structures_mesh": -0.26, "parting_C5–H6_Å": 2.28, "bonded": "C to 1 Si; C to 1 Ni; H to 2 Ni; N to 2 Si"}}, "at_the_top": {"bonds_to_the_slab_Å": {"C1–Si(s)": [2.02], "C5–Ni(s)": [2.24], "H6–Ni(s)": [1.6, 1.8], "N9–Si(s)": [1.82, 1.92]}, "own_bonds_Å": {"C1–H2": 1.1, "C1–H3": 1.1, "C1–C4": 1.48, "C4–C5": 1.44, "C5–H7": 1.09, "C5–H8": 1.1, "C4–N9": 1.35}, "bader_charge_e": -1.77, "bader_charges_e": {"C1": -0.53, "H2": 0.03, "H3": 0.04, "C4": 0.49, "C5": -0.15, "H6": -0.04, "H7": 0.04, "H8": 0.06, "N9": -1.71}, "work_function_eV": {"clean": 5.01, "with_it": 4.43}, "d_band_centre_of_the_bonded_atoms_when_clean_eV": -1.77, "largest_move_of_a_slab_atom_Å": 0.75, "wavenumbers_cm-1": "828i 194 225 276 331 370 393 479 575 653 698 750 769 875 961 1003 1029 1053 1256 1349 1399 1425 1504 2936 3000 3017 3073", "structure_Å": "C1 0.00 0.00 1.80; H2 0.50 0.53 2.63; H3 -1.08 0.21 1.81; C4 0.34 -1.44 1.79; C5 1.65 -1.79 2.27; H6 2.50 -1.01 1.20; H7 2.08 -1.11 3.01; H8 1.83 -2.84 2.52; N9 -0.38 -2.33 1.07; Si(s) 0.68 0.81 0.08; Ni(s) 2.60 -2.34 0.32; Ni(s) 2.88 0.05 -0.21; Si(s) 0.61 -3.59 0.02; Si(s) -1.62 -1.69 -0.10"}}, "run_times": ["a search for a fragment's poses with the learned potential PET-MAD (89 atoms): 761 s on 16 vCPUs (Intel Xeon).", "a search for a step's saddles with the learned potential PET-MAD (89 atoms): 741 s on 16 vCPUs (Intel Xeon).", "rev-vdW-DF2 search for a saddle and its ends in our DFT code, with the learned potential PET-MAD choosing the steps (89 atoms): 1,480 s on 16 vCPUs (Intel Xeon).", "rev-vdW-DF2 relaxation of a slab in our DFT code (80 atoms): 40 s on 16 vCPUs (Intel Xeon).", "rev-vdW-DF2 single point on a slab in our DFT code, with a search for lower electronic states, 3 runs (80 to 89 atoms): 38 to 545 s each on 16 vCPUs (Intel Xeon).", "r²SCAN+rVV10 single point on a slab in our DFT code, with a search for lower electronic states, 2 runs (80 to 89 atoms): 310 to 477 s each on 16 vCPUs (Intel Xeon).", "optB88-vdW single point on a slab in our DFT code, with a search for lower electronic states, 2 runs (80 to 89 atoms): 35 to 42 s each on 16 vCPUs (AMD EPYC).", "RPBE single point on a slab in our DFT code, with a search for lower electronic states, 2 runs (80 to 89 atoms): 28 to 733 s each on 16 vCPUs (AMD EPYC, Intel Xeon).", "searches for saddles and their ends with a learned potential, and not DFT (89 atoms): 18 s on one shared H100.", "rev-vdW-DF2 force constants of an adsorbate by finite differences in our DFT code, 2 runs (89 atoms): 576 to 612 s each on 16 vCPUs (AMD EPYC, Intel Xeon)."]}